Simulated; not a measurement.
{"formula": "Mn23B2C4", "space_group": "Imm2", "property": "magnetic ground state among collinear orders", "method": {"name": "r²SCAN", "program": "dft", "known_error": "On metals of V to Ni other than oxides and halides in our tests, it told rightly whether a magnet has a net moment or is an antiferromagnet in 82 of 96, made strong magnets' net moments 14% too large on average, and gave moments to 13 of 22 that have no magnetic order. Its competing phases and elements may have used any of our builds. Put on one zero, their energies agreed within 0.13 meV per atom in nine of ten, but about one magnetic run in fifty ended in another state."}, "notes": ["The moments are spins alone, and a site's is that within a sphere whose radius is about 0.4 of its atom's shortest bond.", "A label such as Mn1 counts that element's sites, in the structure's order.", "The polarisation is averaged over about 0.1 eV.", "Moments that are too large can reverse the polarisation's sign, as they do in iron.", "In our tests r²SCAN made most magnetic metals' net moments too large, a few by over half. A weak moment can be several times too large, and even a large one may not be real.", "r²SCAN's large moments on Mn made several metals' volumes over 5% too large in our tests."], "caution": "Some of these results are doubtful; see the notes after them.", "values": {"magnetic_order": "ferrimagnetic", "kind_of_order_is_decided_in_this_method": false, "net_moment_μB_per_formula_unit": 0.45, "magnetisation_T": 0.017, "site_moments_μB": {"Mn1": -2.82, "Mn2": 2.71, "Mn3": 3.29, "Mn4": -2.27, "Mn5": [3.57, -3.44], "Mn6": [2.75, -2.62], "Mn7": [2.91, -2.45], "Mn8": [-2.39, -2.71], "Mn9": [2.79, 2.72], "Mn10": [1.45, -1.4], "B": 0.06}, "spin_polarisation_at_fermi_level_percent": 1, "list_of_orders": [{"order": "spins opposed in all of the Mn1–Mn2 pairs at 2.36 Å, all of the Mn8–Mn9 pairs at 2.43 Å, all of the Mn5–Mn7 pairs at 2.46 Å, all of the Mn5–Mn6 pairs at 2.47 Å, none of the Mn7–Mn7 pairs at 2.49 Å and none of the Mn2–Mn3 pairs at 2.55 Å", "energy_meV_per_magnetic_atom": -239}, {"order": "spins opposed in all of the Mn1–Mn2 pairs at 2.36 Å, all of the Mn8–Mn9 pairs at 2.43 Å, all of the Mn5–Mn7 pairs at 2.46 Å, all of the Mn5–Mn6 pairs at 2.47 Å, none of the Mn7–Mn7 pairs at 2.49 Å and all of the Mn2–Mn3 pairs at 2.55 Å", "energy_meV_per_magnetic_atom": -229}, {"order": "the ground state's order (spins opposed in all of the Mn1–Mn2 pairs at 2.36 Å, all of the Mn8–Mn9 pairs at 2.43 Å, all of the Mn5–Mn7 pairs at 2.46 Å, all of the Mn5–Mn6 pairs at 2.47 Å, all of the Mn7–Mn7 pairs at 2.49 Å and none of the Mn2–Mn3 pairs at 2.55 Å)", "energy_meV_per_magnetic_atom": -226}, {"order": "parallel spins", "energy_meV_per_magnetic_atom": 0}]}, "structure": {"cell": {"a": 7.639, "b": 10.823, "c": 7.556}, "sites": [["Mn", "2a", 0, 0, 0], ["Mn", "2a", 0, 0, 0.3098], ["Mn", "2a", 0, 0, 0.6476], ["Mn", "4c", 0.3344, 0, 0.6743], ["Mn", "4d", 0, 0.2451, 0.1646], ["Mn", "4d", 0, 0.3824, 0.9049], ["Mn", "4d", 0, 0.383, 0.4285], ["Mn", "8e", 0.169, 0.1735, 0.4929], ["Mn", "8e", 0.17, 0.1687, 0.8312], ["Mn", "8e", 0.2294, 0.3825, 0.6631], ["B", "4c", 0.2702, 0, 0.39], ["C", "4c", 0.2801, 0, 0.9534], ["C", "4d", 0, 0.2807, 0.6658]], "relaxed_in": "r²SCAN", "starting_structure": "a calculated one from the Materials Project"}, "ground_state": {"method": "r²SCAN", "program": "dft", "energy_above_hull_meV_per_atom": 78}, "notes_on_the_results": {"notes": ["By their coarse meshes of k-points, the list's energies can be several meV off.", "The magnetic order is undecided, since the lowest states are too close to rank with confidence. One of them has a net moment of 7.1 μB per formula unit, and the values are for another. Spins are opposed in all of the Mn1–Mn2 pairs at 2.34 Å and in all of the Mn8–Mn9 pairs at 2.43 Å.", "This is the lowest state found from 95 collinear starts. The list's distances and energies, per Mn, are from rougher runs with fewer k-points, on one structure close to the final one. With the two compared states relaxed and with the full k-points, this state lies 7.7 meV per Mn below the state that parallel spins led to. The order that is lowest in the list ends 1.5 meV per Mn above this one. Some spins of a parallel start turned over by themselves, so there is no relaxed parallel state to compare with. The list leaves out further states, from −201 up.", "In its magnetic order, a distortion strains the crystal by up to 0.3% and shifts atoms by up to 0.09 Å, which is averaged out in the structure that is given."]}}